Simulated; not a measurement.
{"material": "amorphous SiO₂/largely crystalline HfO₂ with an oxide layer of 75% Zr and 25% Dy", "family": "dipole layers between amorphous silica and largely crystalline hafnia", "design": {"dopant": "Dy", "codopant": "Zr", "share": 75}, "added_cations_1e14_per_cm2": {"Dy": 1.81, "Zr": 5.44}, "method": "Learned potentials made this structure. NEP89 quenched the two films, and PET-MAD relaxed them, and then, with every mass set to 25 u, melted the middle of the stack at 5000 K, held it at 3200 K for 4.5 ps, cooled it to 1400 K in 9 ps and then to 100 K, and relaxed it. r²SCAN in our DFT code at 500 eV (PAW, Γ point, dipole correction) then relaxed it for up to 12 steps, towards 0.12 eV/Å. Atoms tagged 0 stayed where the potentials put them, and those tagged 2 moved as one body. The undoped stacks' and crystalline oxides' values were calculated beforehand in our DFT code, with the same PAW files. A threshold shift is the vacuum step of a blank, which is the same stack with a layer of HfO₂, less this stack's. The learned potential is poor for open 4f shells, so it melted Y in place of Dy, and only the DFT relaxation tells the two apart. There Dy is trivalent, with its 4f electrons held in the core, so their levels are left out of the gap.", "check_against_measurements": "This method missed its check: for six elements, differences between mean shifts were 0.32 V off, where 0.25 was allowed and predicting no change gives 0.44. That supports a large change's direction, and not its size. The other quantities are unchecked. Measured with Dy alone, in other stacks: about −0.25 V from a 1 nm cap, of which an unknown share reached the interface (Van Elshocht et al., Journal of Vacuum Science and Technology B 27, 209, 2009). No measured shift was compared for Zr.", "limits": "There is no silicon channel, gate metal or fixed charge, and the layer was put at the interface by hand. The potentials have no explicit long-range electrostatics. PET-MAD's energies favour large dipoles more than r²SCAN's do, so it probably exaggerates differences between layers. The slab's free faces can set its gap. The melt's height is fixed by an assumed volume for each oxide, which the added thickness mostly repeats.", "note": "This is one small glass. Its step scatters from glass to glass by 0.6 to 1.2 V, depending on the layer, so only the mean of many is a prediction. A state's shares are as our DFT code divides it among the atoms, and another division would give other shares.", "caution": "Some of these results are doubtful; see the notes after them.", "zero_of_the_shifts": "The blank only adds HfO₂ to HfO₂, which should shift nothing, yet its vacuum step lies 0.26 ± 0.05 V from that of the stack with no layer, for an unknown cause. So the zero of these shifts is unsure by about that much, and those from the blank were mostly more negative than the measured ones. This layer's mean shift is negative from the blank and positive from the stack with no layer, so the calculation doesn't show which way it moves a threshold.", "threshold_shift_of_all_cells_V": {"mean": -0.199, "standard_error": 0.063, "cells": 128, "mean_from_the_stack_with_no_layer": 0.065}, "r2SCAN": {"vacuum_step_hafnia_less_silica_eV": -0.628, "slab_gap_eV": 4.173, "highest_filled_state_shares": {"O": 0.95, "Si": 0.0, "Hf": 0.02, "Zr": 0.01, "Dy": 0.01}, "lowest_empty_state_shares": {"O": 0.33, "Si": 0.01, "Hf": 0.06, "Zr": 0.59, "Dy": 0.01}, "threshold_shift_V": -1.375, "largest_force_left_eV_per_angstrom": 0.089, "dopants": {"Dy": {"effective_coordination_number": 4.38, "oxygen_bond_angstrom": 2.243, "share_of_its_oxygens_on_Si": 0.4, "share_of_its_oxygens_on_Hf": 0.6}, "Zr": {"effective_coordination_number": 5.9, "oxygen_bond_angstrom": 2.121, "share_of_its_oxygens_on_Si": 0.44, "share_of_its_oxygens_on_Hf": 0.48}}, "Si_O_Si_bridges": 41, "oxygens_on_one_Si": 14, "O_O_bonds": 0}, "structure_from_the_learned_potentials": {"cell_angstrom": [10.5, 10.5, 30.0], "elements": "O O Si O Si Si Si O O O O Si O O O O O O O Si O Si O Si O Si Si O O Si O Si O O O O O Si O O Si O Si Si O O Si O O O O Si Si O O O Si O Si O O O O O O O O Si O Si Si O Hf O O Hf O Hf O O Hf O Hf O O O O O Hf Hf O O Hf O O O O Hf O O Hf O O O O O O O Hf Hf O O O O Hf O Hf O Hf Hf O O Hf Hf Hf O O Hf O O Hf O Hf O O O O Hf O Hf O O O O Zr O O O O O Dy O Dy O O O Zr Zr Zr O O O Zr O O Zr O", "tags": "01110001101101101001010101101101101111000100010111111011000110001001110122111111122221211221121121211211112212212122222112221121222221112211212111111111111111111111111", "positions_angstrom": [[1.367, 3.552, 9.279], [2.255, 5.496, 10.881], [6.842, 4.908, 9.764], [3.373, 4.565, 13.672], [2.68, 0.043, 7.484], [1.785, 3.06, 7.782], [7.221, 2.867, 6.167], [4.426, 1.253, 15.069], [9.031, 8.599, 10.92], [1.906, 1.447, 7.716], [4.837, 10.227, 12.938], [2.448, 7.002, 11.44], [5.672, 4.278, 8.871], [9.992, 8.87, 14.94], [6.754, 8.259, 11.611], [3.459, 10.0, 8.83], [3.994, 2.213, 12.7], [0.466, 3.497, 6.857], [2.461, 7.602, 8.809], [3.006, 6.013, 14.219], [6.526, 1.433, 5.766], [10.14, 10.132, 13.976], [8.234, 2.994, 7.52], [7.647, 9.423, 10.817], [9.153, 5.465, 6.79], [6.846, 6.614, 12.066], [7.917, 1.374, 12.807], [6.089, 9.77, 7.0], [8.736, 0.462, 13.864], [4.965, 1.222, 13.536], [8.081, 5.749, 9.108], [0.088, 8.907, 11.125], [10.2, 4.481, 11.104], [5.876, 3.805, 6.38], [1.542, 6.212, 14.806], [0.962, 7.6, 11.488], [6.083, 5.893, 10.822], [1.264, 4.171, 10.793], [10.291, 7.312, 8.103], [7.688, 7.738, 7.578], [4.943, 3.433, 7.691], [6.484, 1.755, 13.434], [8.811, 6.591, 7.91], [9.366, 3.856, 6.637], [3.839, 0.305, 6.336], [3.605, 8.068, 10.911], [5.399, 0.698, 6.732], [3.342, 9.138, 15.164], [8.17, 5.634, 12.321], [6.043, 6.696, 13.462], [3.098, 7.039, 12.944], [0.352, 5.351, 15.512], [8.721, 4.176, 11.713], [5.242, 8.067, 8.79], [7.624, 3.759, 10.582], [10.408, 4.197, 14.482], [3.756, 8.474, 9.361], [8.5, 3.417, 5.248], [6.584, 8.789, 8.168], [1.757, 3.21, 12.009], [0.933, 4.426, 16.774], [1.533, 9.385, 7.187], [3.312, 3.668, 7.48], [7.314, 9.8, 9.216], [4.084, 6.724, 15.181], [0.505, 9.265, 9.58], [5.182, 1.82, 7.923], [7.99, 1.644, 17.188], [8.73, 2.78, 12.58], [2.775, 3.103, 13.274], [1.046, 8.33, 8.366], [0.201, 9.883, 12.423], [8.429, 9.607, 23.218], [4.931, 0.542, 24.745], [7.911, 2.064, 18.755], [1.482, 0.135, 18.67], [1.381, 9.192, 21.115], [4.99, 5.534, 19.224], [8.48, 9.376, 21.07], [4.967, 4.053, 21.096], [10.097, 2.908, 20.635], [10.176, 5.475, 22.936], [1.424, 4.356, 23.222], [3.179, 0.219, 22.933], [3.177, 5.466, 22.927], [9.999, 4.257, 19.144], [10.179, 0.224, 22.925], [6.776, 6.786, 19.043], [8.347, 5.544, 19.528], [6.679, 6.942, 24.318], [1.427, 0.541, 24.746], [4.911, 9.417, 21.026], [4.58, 10.368, 19.251], [1.424, 2.983, 24.696], [4.968, 9.14, 17.599], [9.866, 6.777, 18.798], [4.924, 2.984, 24.7], [6.802, 9.53, 16.925], [3.176, 2.94, 22.74], [1.514, 9.473, 16.911], [6.784, 2.826, 20.561], [8.426, 5.795, 24.752], [4.667, 6.535, 17.515], [1.52, 3.669, 20.853], [1.106, 6.638, 20.701], [2.83, 0.963, 20.004], [10.177, 8.198, 22.739], [6.678, 8.196, 22.735], [6.648, 8.115, 20.589], [10.178, 6.945, 24.324], [4.928, 5.793, 24.741], [1.16, 1.537, 17.162], [10.179, 2.948, 22.738], [8.422, 4.178, 21.114], [3.179, 6.94, 24.315], [3.178, 8.192, 22.731], [10.18, 1.691, 24.32], [6.68, 0.223, 22.928], [6.679, 1.689, 24.323], [3.389, 2.848, 20.445], [8.398, 1.601, 21.057], [8.429, 0.541, 24.746], [1.428, 9.606, 23.217], [3.178, 1.689, 24.324], [10.178, 8.03, 20.611], [3.843, 3.688, 18.674], [8.428, 8.236, 24.691], [2.92, 7.69, 20.696], [4.927, 8.234, 24.689], [8.43, 2.983, 24.694], [4.928, 4.352, 23.221], [6.679, 5.471, 22.93], [8.428, 4.358, 23.223], [4.918, 6.924, 20.751], [5.282, 1.66, 19.953], [8.403, 6.89, 20.986], [1.43, 8.235, 24.69], [4.929, 9.606, 23.217], [6.79, 9.773, 19.159], [8.702, 0.229, 19.556], [1.43, 5.794, 24.747], [0.039, 1.255, 19.628], [6.673, 2.944, 22.742], [6.703, 4.296, 19.147], [4.797, 8.46, 13.807], [7.688, 0.382, 11.518], [3.503, 0.752, 17.551], [6.134, 8.729, 15.189], [1.492, 7.012, 17.393], [5.92, 4.298, 16.144], [4.828, 2.7, 16.85], [10.234, 9.313, 18.945], [6.281, 6.289, 15.894], [2.226, 2.527, 14.697], [8.836, 2.572, 16.239], [8.652, 0.13, 17.342], [3.282, 7.988, 16.986], [0.256, 2.602, 15.688], [1.12, 5.539, 18.746], [6.487, 1.19, 16.757], [8.02, 8.003, 16.973], [2.989, 6.012, 19.448], [10.081, 8.128, 16.865], [0.647, 0.687, 14.685], [2.955, 8.906, 19.043], [2.541, 0.474, 15.74], [9.69, 6.325, 16.0]]}, "structure_after_r2SCAN": {"cell_angstrom": [10.5, 10.5, 30.0], "elements": "O O Si O Si Si Si O O O O Si O O O O O O O Si O Si O Si O Si Si O O Si O Si O O O O O Si O O Si O Si Si O O Si O O O O Si Si O O O Si O Si O O O O O O O O Si O Si Si O Hf O O Hf O Hf O O Hf O Hf O O O O O Hf Hf O O Hf O O O O Hf O O Hf O O O O O O O Hf Hf O O O O Hf O Hf O Hf Hf O O Hf Hf Hf O O Hf O O Hf O Hf O O O O Hf O Hf O O O O Zr O O O O O Dy O Dy O O O Zr Zr Zr O O O Zr O O Zr O", "tags": "01110001101101101001010101101101101111000100010111111011000110001001110122111111122221211221121121211211112212212122222112221121222221112211212111111111111111111111111", "positions_angstrom": [[1.367, 3.552, 9.279], [2.268, 5.519, 10.822], [6.858, 4.885, 9.766], [3.534, 4.512, 13.627], [2.68, 0.043, 7.484], [1.785, 3.06, 7.782], [7.221, 2.867, 6.167], [4.531, 1.187, 14.922], [9.037, 8.511, 10.869], [1.906, 1.447, 7.716], [4.948, 10.211, 12.737], [2.472, 7.004, 11.421], [5.672, 4.278, 8.871], [10.084, 8.818, 14.804], [6.775, 8.227, 11.61], [3.459, 10.0, 8.83], [4.061, 2.182, 12.57], [0.466, 3.497, 6.857], [2.461, 7.602, 8.809], [3.14, 5.964, 14.144], [6.526, 1.433, 5.766], [10.183, 10.121, 13.904], [8.234, 2.994, 7.52], [7.675, 9.387, 10.804], [9.153, 5.465, 6.79], [6.903, 6.572, 12.054], [7.995, 1.351, 12.764], [6.089, 9.77, 7.0], [8.769, 0.449, 13.866], [5.045, 1.183, 13.385], [8.081, 5.749, 9.108], [0.081, 8.879, 11.105], [10.24, 4.487, 11.071], [5.876, 3.805, 6.38], [1.656, 6.143, 14.675], [0.995, 7.615, 11.518], [6.105, 5.861, 10.827], [1.3, 4.184, 10.781], [10.291, 7.312, 8.103], [7.688, 7.738, 7.578], [4.943, 3.433, 7.691], [6.549, 1.766, 13.317], [8.811, 6.591, 7.91], [9.366, 3.856, 6.637], [3.839, 0.305, 6.336], [3.6, 8.11, 10.907], [5.399, 0.698, 6.732], [3.434, 9.111, 14.973], [8.233, 5.605, 12.276], [6.121, 6.637, 13.448], [3.216, 6.97, 12.863], [0.453, 5.289, 15.366], [8.776, 4.145, 11.68], [5.242, 8.067, 8.79], [7.664, 3.733, 10.554], [10.519, 4.134, 14.337], [3.756, 8.474, 9.361], [8.5, 3.417, 5.248], [6.584, 8.789, 8.168], [1.824, 3.232, 11.979], [1.041, 4.367, 16.621], [1.533, 9.385, 7.187], [3.312, 3.668, 7.48], [7.314, 9.8, 9.216], [4.194, 6.71, 15.095], [0.505, 9.265, 9.58], [5.182, 1.82, 7.923], [8.106, 1.645, 17.054], [8.825, 2.735, 12.513], [2.881, 3.08, 13.204], [1.046, 8.33, 8.366], [0.168, 9.925, 12.328], [8.533, 9.466, 23.018], [5.035, 0.401, 24.545], [8.074, 2.024, 18.63], [1.585, 0.037, 18.528], [1.48, 9.077, 20.899], [5.087, 5.419, 19.044], [8.588, 9.245, 20.871], [5.064, 3.933, 20.902], [10.189, 2.794, 20.441], [10.28, 5.333, 22.736], [1.528, 4.214, 23.022], [3.283, 0.078, 22.733], [3.281, 5.325, 22.727], [10.115, 4.157, 18.961], [10.283, 0.083, 22.725], [6.892, 6.685, 18.804], [8.447, 5.426, 19.321], [6.782, 6.801, 24.118], [1.53, 0.4, 24.546], [5.02, 9.299, 20.826], [4.692, 10.278, 19.071], [1.528, 2.842, 24.496], [5.087, 9.108, 17.376], [9.96, 6.678, 18.614], [5.027, 2.843, 24.5], [6.925, 9.537, 16.731], [3.28, 2.799, 22.54], [1.614, 9.407, 16.738], [6.884, 2.714, 20.382], [8.53, 5.653, 24.552], [4.721, 6.496, 17.406], [1.613, 3.551, 20.661], [1.203, 6.53, 20.521], [2.944, 0.852, 19.842], [10.281, 8.056, 22.539], [6.781, 8.054, 22.535], [6.758, 7.994, 20.375], [10.282, 6.803, 24.124], [5.032, 5.652, 24.541], [1.233, 1.468, 17.042], [10.283, 2.807, 22.538], [8.52, 4.055, 20.91], [3.282, 6.798, 24.114], [3.282, 8.051, 22.531], [10.283, 1.55, 24.12], [6.783, 0.082, 22.728], [6.783, 1.548, 24.123], [3.483, 2.741, 20.259], [8.489, 1.463, 20.899], [8.533, 0.4, 24.546], [1.532, 9.465, 23.017], [3.282, 1.548, 24.124], [10.272, 7.909, 20.415], [3.922, 3.587, 18.484], [8.531, 8.095, 24.491], [3.032, 7.579, 20.509], [5.031, 8.093, 24.489], [8.534, 2.842, 24.493], [5.031, 4.21, 23.021], [6.783, 5.329, 22.73], [8.532, 4.217, 23.023], [5.045, 6.815, 20.55], [5.388, 1.569, 19.728], [8.49, 6.757, 20.783], [1.534, 8.093, 24.49], [5.033, 9.464, 23.017], [6.906, 9.682, 18.967], [8.802, 0.13, 19.389], [1.534, 5.652, 24.547], [0.151, 1.125, 19.493], [6.777, 2.803, 22.542], [6.79, 4.186, 18.97], [4.904, 8.454, 13.655], [7.798, 0.339, 11.49], [3.581, 0.674, 17.387], [6.248, 8.788, 14.992], [1.619, 6.938, 17.263], [6.042, 4.289, 16.071], [4.92, 2.662, 16.68], [10.325, 9.208, 18.743], [6.379, 6.288, 15.838], [2.348, 2.479, 14.616], [8.924, 2.602, 16.106], [8.768, 0.13, 17.17], [3.381, 7.948, 16.82], [0.35, 2.551, 15.576], [1.235, 5.44, 18.593], [6.595, 1.202, 16.646], [8.127, 8.002, 16.79], [3.094, 5.86, 19.34], [10.194, 8.057, 16.732], [0.729, 0.666, 14.556], [3.08, 8.81, 18.858], [2.636, 0.425, 15.604], [9.797, 6.263, 15.856]]}, "notes_on_the_results": {"known_limit": "Where our DFT code holds a lanthanide's 4f shell in the core, it uses pslibrary's PAW files with an added f projector. That projector was set by agreement with VASP, so a repeat in VASP isn't wholly independent. "}, "run_times": ["melt and quench of 2 cells with the learned potential PET-MAD, 64 runs (167 atoms): 2,020 to 5,222 s each on 4 vCPUs (AMD EPYC, Intel Xeon).", "r²SCAN relaxation in our DFT code, 128 runs (167 atoms): 122 to 805 s each on 16 vCPUs (AMD EPYC, Intel Xeon).", "HSE06 single point in our DFT code, 4 runs (167 atoms): 458 to 646 s each on 16 vCPUs (AMD EPYC)."]}